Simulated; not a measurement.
{"formula": "Lu5Sn3", "space_group": "P6_3/mcm", "property": "relaxed structure and ground state", "method": {"name": "vdW-DF-cx", "program": "VASP 6.6.1", "in_general": "The crystal is relaxed with density functional theory in VASP, a plane-wave PAW code, using vdW-DF-cx, a nonlocal van der Waals functional, with spin. DFT starts from a learned potential's guess (PET-MAD or PET-OMat) where that lies near the starting structure, and from the starting structure too where the guess goes far. A few collinear magnetic orders are tried wherever a moment survives, and the relaxation keeps the starting symmetry unless such an order lowers it. All this is at 0 K, for perfectly ordered crystals, without zero-point energy, spin–orbit coupling or a Hubbard U. VASP gives the energies, forces and stresses, and our own optimiser moves the atoms and the cell, with the stress corrected for the finite cutoff."}, "values": {"volume_Å3_per_atom": 25.48, "density_g_per_cm3": 10.03, "formation_energy_eV_per_atom": -0.699, "band_gap_eV": 0.0, "magnetic_order": "none"}, "structure": {"cell": {"a": 8.657, "c": 6.282}, "sites": [["Lu", "4d", "1/3", "2/3", 0], ["Lu", "6g", 0.2363, 0, 0.25], ["Sn", "6g", 0.6044, 0, 0.25]], "relaxed_in": "vdW-DF-cx", "starting_structure": "a calculated one from the Materials Project", "before_relaxation": {"space_group": "P6_3/mcm", "cell": {"a": 8.708, "c": 6.368}, "sites": [["Lu", "4d", "1/3", "2/3", 0], ["Lu", "6g", 0.2373, 0, 0.25], ["Sn", "6g", 0.6054, 0, 0.25]]}}, "notes_on_the_results": {"notes": ["Relaxed Lu₅Sn₃: space group P6_3/mcm, 16 atoms in the primitive cell, 25.48 Å³ per atom, 10.03 g/cm³", "Neighbours: Lu1 has 6 Sn at 3.09 Å and 8 Lu (2 at 3.14 and 6 at 3.73 Å). Lu2 has 5 Sn (2 at 2.98, 1 at 3.19 and 2 at 3.43 Å) and 10 Lu (2 at 3.54, 4 at 3.73 and 4 at 3.75 Å). Sn has 9 Lu at 2.98 to 3.43 Å and 2 Sn at 3.62 Å.", "Formation energy: −0.699 eV per atom, from hcp Lu (space group P6_3/mmc) and white Sn (space group I4_1/amd; vdW-DF-cx puts this form 56 meV per atom lower than grey Sn).", "Magnetism: no moments. No lower state came from starting with parallel spins.", "Band gap (vdW-DF-cx): none, so it is a metal. The density of states at the Fermi level, averaged over about 0.1 eV, is 0.55 per eV per atom."]}, "run_times": {"this_calculation": ["VASP, vdW-DF-cx single point, 4 runs (16 atoms): from 1.8 min (80 k-points, light settings) to 4.3 min (175 k-points) on 32 vCPUs, summing to 13 min.", "The learned potential PET-OMat, finite-difference Hessian to precondition DFT's relaxation (16 atoms): 8 s on 4 vCPUs (AMD EPYC).", "VASP, vdW-DF-cx relaxation (16 atoms, 80 k-points, 4 steps): 8.1 min on 32 vCPUs (AMD EPYC).", "VASP, vdW-DF-cx single point with band energies (16 atoms, 175 k-points, bands at 47 k-points): 8.3 min on 32 vCPUs (AMD EPYC).", "Together these used 15 vCPU-hours."]}}